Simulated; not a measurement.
{"formula": "TlBa2BiS5", "space_group": "Cmc2_1", "property": "spin–orbit splittings at the band edges", "method": {"name": "r²SCAN with spin–orbit coupling", "program": "dft", "known_error": "In our tests on 11 semiconductors with no atom heavier than tellurium, r²SCAN's split-off energies were typically 5% under the measured ones (in Carrier and Wei, arXiv:cond-mat/0403409), while its gaps are usually too narrow, and its spin splittings have had only one test against measurement (Sakano et al., arXiv:1205.3005)."}, "notes": ["The bands, and so the gap, were made self-consistent with spin–orbit coupling, with no atom moved.", "Coordinates of k are in the reciprocal axes of the conventional cell.", "The remaining notes are on the crystal's structure and ground state.", "Without spin–orbit coupling, a narrow gap in r²SCAN+rVV10 of a compound of Sb, Te, Hg or Tl can be too wide as well as too narrow."], "structure": {"cell": {"a": 4.199, "b": 18.336, "c": 12.783}, "sites": [["Tl", "4a", 0, 0.0519, 0], ["Ba", "4a", 0, 0.3679, 0.1375], ["Ba", "4a", 0, 0.3857, 0.7599], ["Bi", "4a", 0, 0.283, 0.428], ["S", "4a", 0, 0.0056, 0.6756], ["S", "4a", 0, 0.1422, 0.4463], ["S", "4a", 0, 0.1871, 0.0819], ["S", "4a", 0, 0.2147, 0.7848], ["S", "4a", 0, 0.4549, 0.3861]], "relaxed_in": "r²SCAN+rVV10", "starting_structure": "a calculated one from the Alexandria database"}, "values": {"r²SCAN_gap_without_the_coupling_eV": 0.79, "r²SCAN_gap_with_the_coupling_eV": 0.78, "valence_top_at": "near k = (0.28, 0.94, 0)", "conduction_bottom_at": "Γ", "valence_spin_splitting_meV": 2, "conduction_spin_splitting_meV": 0, "conduction_spin_splitting_coefficient_α_eV_Å": 0.26}, "ground_state": {"method": "r²SCAN+rVV10", "program": "dft", "energy_above_hull_meV_per_atom": 0, "magnetic_order": "none"}, "notes_on_the_results": {"notes": ["Without the coupling, neither edge is a threefold level that lies clear of the other bands, so no split-off energy is given.", "Spins at the valence edge: the band's two branches lie 2.3 meV apart. The edge is a valley away from the k-points at which time reversal makes them meet, so it has no linear coefficient.", "Spins at the conduction edge: the band's two branches lie within 1 meV of each other. Near Γ they part by 2αk, with a linear coefficient α of 0.26 eV Å along [1 0 0], 0.09 along [0 1 0], and next to nothing at right angles to both. The spins mix Rashba's pattern with Dresselhaus's. Their component along any one axis makes up at most 88% of their squared length, with each direction of k weighted by its splitting squared. Rashba's pattern makes up 82% of the spins' squared length, with the same weights."]}, "run_times": {"this_property": ["r²SCAN single point, 2 runs (18 atoms): 28 s (20 k-points) and 57 s (80 k-points) on 4 vCPUs (Intel Xeon).", "r²SCAN single point with band energies, 2 runs (18 atoms, 80 k-points): 11 s (bands at 11 k-points) and 29 s (bands at 69 k-points) on 16 vCPUs.", "r²SCAN+SOC single point with band energies (18 atoms, 40 k-points, with a search for the band edges over many further k-points): 54 s on 16 vCPUs (AMD EPYC).", "Together these used 31 vCPU-minutes."]}}